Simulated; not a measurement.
{"formula": "Lu(OH)2Cl", "space_group": "Pnma", "property": "spin–orbit splittings at the band edges", "method": {"name": "r²SCAN with spin–orbit coupling", "program": "dft", "known_error": "In our tests on 11 semiconductors with no atom heavier than tellurium, r²SCAN's split-off energies were typically 5% under the measured ones (in Carrier and Wei, arXiv:cond-mat/0403409), while its gaps are usually too narrow, and its spin splittings have had only one test against measurement (Sakano et al., arXiv:1205.3005)."}, "notes": ["The bands, and so the gap, were made self-consistent with spin–orbit coupling, with no atom moved.", "The crystal has an inversion, which with time reversal keeps every level twofold, so no band's spins are split.", "r²SCAN puts lutetium's filled 4f level too high, so it may form the valence top here or mix into it, where a real crystal's doesn't.", "The remaining notes are on the crystal's structure and ground state.", "The gap in r²SCAN+rVV10 is typically 20 to 30% too narrow, by our tests."], "values": {"r²SCAN_gap_without_the_coupling_eV": 5.39, "r²SCAN_gap_with_the_coupling_eV": 5.38, "valence_top_at": "Γ", "conduction_bottom_at": "Γ", "valence_spin_splitting_meV": 0, "valence_spin_splitting_coefficient_α_eV_Å": 0, "conduction_spin_splitting_meV": 0, "conduction_spin_splitting_coefficient_α_eV_Å": 0}, "structure": {"cell": {"a": 12.556, "b": 3.493, "c": 6.138}, "sites": [["Lu", "4c", 0.0537, 0.25, 0.2498], ["O", "4c", 0.0468, 0.25, 0.6306], ["O", "4c", 0.4197, 0.25, 0.5002], ["H", "4c", 0.1181, 0.25, 0.6919], ["H", "4c", 0.3465, 0.25, 0.4508], ["Cl", "4c", 0.2875, 0.25, 0.8877]], "relaxed_in": "r²SCAN+rVV10", "starting_structure": "a measured one from the Crystallography Open Database"}, "ground_state": {"method": "r²SCAN+rVV10", "program": "dft", "energy_above_hull_meV_per_atom": 0, "magnetic_order": "none"}, "notes_on_the_results": {"notes": ["Without the coupling, neither edge is a threefold level that lies clear of the other bands, so no split-off energy is given."]}, "run_times": {"this_property": ["r²SCAN single point (24 atoms, 36 k-points): 11 s on 4 vCPUs (AMD EPYC).", "r²SCAN single point (24 atoms, 162 k-points): 10 s on 16 vCPUs (AMD EPYC).", "r²SCAN single point with band energies (24 atoms, 36 k-points, bands at 70 k-points): 12 s on 16 vCPUs (AMD EPYC).", "r²SCAN single point with band energies (24 atoms, 36 k-points, bands at 4 k-points): 13 s on 4 vCPUs (AMD EPYC).", "r²SCAN+SOC single point with band energies (24 atoms, 36 k-points, with a search for the band edges over many further k-points): 25 s on 16 vCPUs (AMD EPYC).", "Together these used 14 vCPU-minutes."]}}